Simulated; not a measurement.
{"formula": "ZrN2I4", "space_group": "P-1", "property": "effective masses", "method": {"name": "r²SCAN+rVV10 without spin–orbit coupling or phonons, as the bare bands' conductivity masses, averaged over each edge's carriers at 300 K", "program": "The DFT code and BoltzTraP2 26.3.1", "known_error": "In our tests against HSE06 with spin–orbit coupling, r²SCAN's mean masses were 8% off for the electrons of 12 semiconductors and 13% off for the holes of nine, which were mostly too light."}, "notes": ["A carrier's mass is the harmonic mean over directions.", "The distance to the next band is the least at one k-point, among the states within 0.1 eV of the edge.", "Spin–orbit coupling on its heavy atoms can change the masses markedly.", "Values are capped at 50 mₑ. A heavier mass is only rough, and the interpolation's noise can make it far too light.", "Coordinates of k are in the reciprocal axes of the conventional cell.", "The remaining notes are on the crystal's structure and ground state.", "With spin–orbit coupling a gap in r²SCAN+rVV10 is usually too narrow, so it needn't be nearer the real one than the gap without."], "caution": "The crystal's structure or ground state is in some doubt; see the notes after the results.", "values": {"electron_mass_mₑ": 0.81, "electron_masses_by_direction_mₑ": {"along a": 0.27, "along b": 44, "normal to the ab plane": "over 50"}, "electron_density_of_states_mass_mₑ": 4.4, "effective_density_of_conduction_states_at_300_K_per_cm3": 2.3e+20, "conduction_bottom_at": "Γ", "distance_to_the_next_conduction_band_eV": 1.28, "hole_mass_mₑ": 0.89, "hole_masses_by_direction_mₑ": {"along a": 0.35, "at 10° from b": 2.5, "at 10° from the normal to the ab plane": 7.3}, "hole_density_of_states_mass_mₑ": 1.5, "effective_density_of_valence_states_at_300_K_per_cm3": 4.7e+19, "valence_top_at": "zone-boundary point k = (0, 0, 0.5)", "distance_to_the_next_valence_band_eV": 0.33}, "structure": {"cell": {"a": 4.132, "b": 6.667, "c": 9.609, "alpha": 111.51, "beta": 89.9, "gamma": 90.4}, "sites": [["Zr", "1a", 0, 0, 0], ["N", "2i", 0.1069, 0.0508, 0.504], ["I", "2i", 0.0022, 0.3716, 0.2551], ["I", "2i", 0.5023, 0.1842, 0.8676]], "relaxed_in": "r²SCAN+rVV10", "starting_structure": "a calculated one from the Alexandria database"}, "ground_state": {"method": "r²SCAN+rVV10", "program": "dft", "energy_above_hull_meV_per_atom": 53, "magnetic_order": "none"}, "notes_on_the_results": {"notes": ["The conduction band comes within 0.02 eV of its bottom at the zone-boundary point k = (0, 0, 0.5) too.", "Electrons, whose edge lies at Γ: 0.27 mₑ along a, 43.9 along b and 1100 normal to the ab plane, with a harmonic mean of 0.81. Their band comes within 0.02 eV of that edge at the zone-boundary point k = (0, 0, 0.5), where the gap counts as direct. Their density-of-states mass, with all bands and valleys, is 4.42 mₑ. At the edge's own wavevector, the next band lies 1.39 eV higher. Among the states within 0.1 eV of the edge, that vertical distance falls to about 1.28 eV.", "The remaining notes are on the crystal's structure and ground state.", "The crystal's relaxation moved far from the starting structure.", "At its size, the gap in r²SCAN+rVV10 is typically 20 to 40% too narrow, by our tests, and can be under half the real one."]}, "run_times": {"this_property": ["r²SCAN+rVV10 single point with band energies, 5 runs (7 atoms, 96 k-points): from 10 s (bands at 320 k-points) to 17 s (bands at 274 k-points) on 16 vCPUs (Intel Xeon), summing to 65 s.", "BoltzTraP2, band interpolation and Boltzmann transport (7 atoms, 3 bands, 616 irreducible k-points): 7 s on 4 vCPUs (Intel Xeon).", "Together these used 18 vCPU-minutes."]}}